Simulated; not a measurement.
{"formula": "Bi2MgSe4", "space_group": "R-3m", "property": "Bader charges", "method": {"name": "r²SCAN+rVV10, with Bader's analysis of the density", "program": "our DFT code", "known_error": "In our tests on over 100 crystals, our DFT code's and VASP's mean charges of an element differed by 0.01 e in the median, and by about 0.3 e at most, in perchlorates, where our DFT code's match a calculation with all the electrons."}, "notes": ["Sites are numbered by element in the order of the structure's list, and are given only where an element's atoms differ by 0.05 e or more.", "A Bader charge is not an oxidation state: in a salt it's usually smaller, and in an alloy it also counts how the atoms share the space.", "Our own script averages the atoms' charges, and gives any maximum of the density on a bond between two like atoms of a non-metal or metalloid to those atoms.", "The values leave out spin–orbit coupling.", "The remaining notes are on the crystal's structure and ground state.", "The ground state's two gaps alone don't show whether spin–orbit coupling has inverted the bands.", "Without spin–orbit coupling, the gap in r²SCAN+rVV10 of a compound of Pb, Bi or Po can be far wider than the real one, as it is in PbTe and Bi₂Te₃.", "With spin–orbit coupling a gap in r²SCAN+rVV10 is usually too narrow, unless the bands are inverted, so it needn't be nearer the real one than the gap without."], "values": {"mean_charges_e": {"Bi": 1.12, "Mg": 1.67, "Se": -0.98}, "charges_of_unlike_sites_e": {"Se1": -0.66, "Se2": -1.29}, "mean_basin_volumes_Å3": {"Mg": 6.4, "Bi": 23.8, "Se": 33.2}}, "structure": {"cell": {"a": 4.072, "c": 39.001}, "sites": [["Mg", "3a", 0, 0, 0], ["Bi", "6c", 0, 0, 0.4226], ["Se", "6c", 0, 0, 0.1296], ["Se", "6c", 0, 0, 0.2958]], "relaxed_in": "r²SCAN+rVV10", "starting_structure": "a guess, made by putting other elements into a known structure and scaling its cell"}, "ground_state": {"method": "r²SCAN+rVV10", "program": "our DFT code", "energy_above_hull_meV_per_atom": 12, "magnetic_order": "none"}, "run_times": {"this_property": ["Our DFT code, r²SCAN+rVV10 single point with Bader charges (7 atoms, 256 k-points): 15 s on 4 vCPUs (AMD EPYC)."]}}